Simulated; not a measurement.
{"formula": "BaAu2", "space_group": "P6/mmm", "property": "dilute substitutional solute", "of": {"solute": "Cr"}, "method": {"name": "r²SCAN supercell, relaxed in a fixed cell and corrected for its strain", "program": "dft", "known_error": "In pure non-magnetic metals, plain r²SCAN missed 22 measured heats of solution by 0.13 eV on average and up to 0.5, 32 changes of volume by 0.6 Å³ and up to 3.8, with transition metals' the worst, and 18 bindings with a vacancy by 0.07 eV and up to 0.2, and all three heats at saturation were 0.3 to 0.7 eV too high; no compound was checked."}, "notes": ["One atom of Cr took the place of one of Au or Ba in a supercell of 48 atoms that repeats every 9.7 Å, and the atoms were relaxed in the fixed cell. Each of two unlike sites was calculated.", "The values leave out spin–orbit coupling."], "caution": "Some of these results are doubtful; see the notes after them.", "structure": {"cell": {"a": 4.841, "c": 4.196}, "sites": [["Ba", "1a", 0, 0, 0], ["Au", "2d", "1/3", "2/3", 0.5]], "relaxed_in": "r²SCAN", "starting_structure": "a measured one from the Crystallography Open Database"}, "values": {"replaces": "Au", "heat_of_solution_from_its_element_eV": 0.88, "chemical_potential_of_the_replaced_atom_for_that_heat_from_its_element_eV": -0.87, "heat_of_solution_at_saturation_eV": 0.88, "change_of_volume_Å3_per_solute_atom": 1.5, "solute_moment_μB": 3.9}, "ground_state": {"method": "r²SCAN", "program": "dft", "energy_above_hull_meV_per_atom": 0, "magnetic_order": "none"}, "notes_on_the_results": {"notes": ["Its heat of solution on Au is 0.88 eV, counted from antiferromagnetic bcc Cr (space group Im-3m). That is for the growth of the host that favours the solute most, with a chemical potential, counted from the element at 0 K, of −0.87 eV for Au, in equilibrium with solid Ba₃Au₅ (structure by analogy). The heat would be 1.53 eV on Ba, in the growth that favours each. So those differences needn't be site preferences. The Cr prefers the site of Au to that of Ba by 2.08 eV where the host is grown poorest in Au, and the site of Ba to that of Au by 0.07 eV where it is poorest in Ba. None of the compounds of Cr that were calculated would form first in that growth, so the heat at saturation is the same. The higher the heat at saturation, the less dissolves. r²SCAN puts the magnetic metal Cr too low in energy beside many of its compounds, so a heat that is counted from it may be some tenths of an eV too high, above all where the solute loses its moment.", "With the Cr on Au, relaxing moves the nearest atoms: 3 Au by 0.13 Å inwards. The Cr stays on the site, and as nearest neighbours has 3 Au at 2.67 Å. By the cell's stress and the host's bulk modulus, each atom of Cr would swell the crystal by 1.5 Å³, or 5% of a mean atom's volume. The Cr has a moment of 3.91 μB. A real solute's may fluctuate or be screened, which this calculation can't show, and its size and heat depend on it. The cell has a net moment of 5.03 μB, along the solute's.", "On Ba the Cr would change the volume by −18.2 Å³, ends 0.85 Å off the site, has a moment of 4.06 μB, and has 6 Au at 2.83 to 2.93 Å.", "No site between the atoms was calculated. Each cell was relaxed again after the Cr had been pushed 0.3 Å off its place, so that no symmetry could hold it. That lowered the cell's energy by 0.16 eV for the lone Cr on Ba, and the results above are for that form. A lower form may still have been missed. Zero-point motion and the entropy of vibrations are left out."]}, "run_times": {"this_property": ["Choice of a supercell: 3 s on 16 vCPUs (Intel Xeon).", "r²SCAN single point, 3 runs (3 atoms, 2,304 k-points): 10 to 11 s each on 4 vCPUs, summing to 32 s.", "r²SCAN single point, 6 runs (48 atoms, spin-polarised): from 39 s (18 k-points) to 12 min (144 k-points) on 16 vCPUs (AMD EPYC), summing to 20 min.", "r²SCAN relaxation in a fixed cell, 9 runs (48 atoms, 18 k-points): from 25 s (5 steps) to 4.4 min (spin-polarised, 6 steps) on 16 vCPUs (AMD EPYC), summing to 13 min.", "Together these used 9.0 vCPU-hours.", "Its runs, timed or not, include those on the perfect crystal, but not any shared ones behind its elements' energies and its competing phases."]}}